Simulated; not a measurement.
{"formula": "Co2PaOsO8", "space_group": "Cmmm", "property": "a calculation that gave no result", "of": {"calculation": "a fit to the energies of spin orders", "settings": {"transition": "Néel"}}, "method": {"name": "a fit to the energies of spin orders, for the crystal as relaxed in r²SCAN+U (U = 2.3 eV on Co)", "program": "The DFT code for the ground state"}, "notes": ["The remaining notes are on the crystal's structure and ground state.", "Few compounds of Pa have been made, so a missing competing phase is likelier than usual.", "The magnetic orders were compared without spin–orbit coupling, which is strong on Os, and can change which is lowest.", "r²SCAN+U can choose the wrong magnetic order, or give one to a crystal that really has none."], "caution": "The crystal's structure or ground state is in some doubt; see the notes after the results.", "structure": {"cell": {"a": 6.512, "b": 6.571, "c": 6.581}, "sites": [["Co", "4k", 0, 0, 0.2625], ["Pa", "2b", 0.5, 0, 0], ["Os", "2c", 0.5, 0, 0.5], ["O", "4g", 0.1913, 0, 0], ["O", "4h", 0.2209, 0, 0.5], ["O", "8n", 0, 0.3034, 0.2822]], "relaxed_in": "r²SCAN+U (U = 2.3 eV on Co)", "starting_structure": "a calculated one from the Alexandria database"}, "ground_state": {"method": "r²SCAN+U", "program": "dft", "energy_above_hull_meV_per_atom": 60, "magnetic_order": "antiferromagnetic"}, "notes_on_the_results": {"notes": ["The calculation in r²SCAN+U (U = 2.3 eV on Co) gave no ordering temperature. The couplings were to be fitted to the energies of collinear orders. 14 runs were made, in cells of up to 24 atoms, of which 7 are left out, for moments that changed their sizes or directions. The k-meshes have 75 to 150 points. That leaves too few to fix the couplings, so there are no values. Spins that turn over or change size with their order don't follow a Heisenberg model.", "The remaining notes are on the crystal's structure and ground state.", "The crystal has moments on Os, which has no U, and in our tests on such compounds so narrow a gap in r²SCAN+U was typically a seventh of HSE06's."]}, "run_times": {"this_calculation": ["r²SCAN+U single point, 11 runs (24 atoms, spin-polarised): from 9 s to 55 s (both of those: 75 k-points) on 16 vCPUs, summing to 4.3 min.", "r²SCAN+U single point, 3 runs (12 atoms, 150 k-points, spin-polarised): 50 to 78 s each on 4 vCPUs (Intel Xeon), summing to 3.0 min.", "Together these used 80 vCPU-minutes."]}}